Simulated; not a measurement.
{"formula": "FeCr2TiO6", "space_group": "P1", "property": "orbital make-up of the electronic states", "method": {"name": "r²SCAN+U (U = 2.5 eV on Fe, 1 eV on Cr and 1.4 eV on Ti), with Löwdin's projections of the states", "program": "our DFT code", "known_error": "In our tests on eleven compounds of Cr to Ni, VASP's U, which acts on other orbitals than our DFT code's, gave the d states 1 to 9 points more of the valence edge, in one made the lowest empty state another band's, and moved the d states' centre up by up to 0.4 eV and the anion's p down by up to 0.6 in the five where those were compared, while another choice of orbitals often changes a share by 10 to 60% of itself."}, "notes": ["Our DFT code projects the states on free atoms' orbitals, made orthogonal by Löwdin's method, and our own script averages over energy, so counts and shares are approximate.", "A shell's centre is the mean energy of the middle 80% of its filled states, over all its element's atoms, and its marks are the means around their 10% and 90% points. Its count includes its share of the bonds, so a formally empty shell has one too.", "What a shell has below the lowest energy that is counted, as in the 2s bands of N, O and F, is left out, so its count can be short.", "Energies are from the valence-band top, and states are counted down to −12 eV. A shell may have gaps between its marks, so its centre is a mean and needn't be a level. Weight in a distant band can pull a mark far out, and the centre too.", "The U lowers the filled states of the shell that it acts on and raises the empty ones, so these figures depend on its size.", "The shares of the highest filled and the lowest empty state are means over any states that are degenerate with them. Those within 0.3 eV can differ, since a flatter band nearby can outweigh that state.", "The rest of the states lies in shells that aren't named, such as most elements' outer s, or in no orbital, as between the atoms. Most metals' empty p shells aren't projected on, so their neighbours' counts and shares take in part of that weight.", "The remaining notes are on the crystal's structure and ground state.", "In our tests on oxides, the gap in r²SCAN with a U missed measured ones by 0.5 eV on average, and was about as often too wide as too narrow.", "r²SCAN+U can choose the wrong magnetic order, or give one to a crystal that really has none.", "With a U, an order of the d orbitals can distort a crystal far more than it really does."], "caution": "The crystal's structure or ground state is in some doubt; see the notes after the results.", "structure": {"cell": {"a": 5.038, "b": 5.055, "c": 5.404, "alpha": 62.57, "beta": 62.73, "gamma": 60.21}, "sites": [["Fe", "1a", 0, 0, 0], ["Cr", "1a", 0.2956, 0.2964, 0.1195], ["Cr", "1a", 0.7942, 0.7945, 0.6225], ["Ti", "1a", 0.4947, 0.4991, 0.5145], ["O", "1a", 0.0928, 0.4162, 0.8236], ["O", "1a", 0.2013, 0.8897, 0.3395], ["O", "1a", 0.417, 0.6742, 0.8289], ["O", "1a", 0.5688, 0.2026, 0.3475], ["O", "1a", 0.678, 0.0886, 0.829], ["O", "1a", 0.8884, 0.5675, 0.3465]], "relaxed_in": "r²SCAN+U (U = 2.5 eV on Fe, 1 eV on Cr and 1.4 eV on Ti)", "starting_structure": "a calculated one from the Alexandria database"}, "values": {"filled_shells": {"Fe 3d": {"electrons_per_atom": 6.2, "centre_eV": -3.49, "lower_mark_eV": -6.3, "upper_mark_eV": -0.4}, "Cr 3d": {"electrons_per_atom": 4.1, "centre_eV": -3.3, "lower_mark_eV": -6.4, "upper_mark_eV": -1.3}, "Ti 3d": {"electrons_per_atom": 1.9, "centre_eV": -5.09, "lower_mark_eV": -6.8, "upper_mark_eV": -2.2}, "O 2p": {"electrons_per_atom": 5.0, "centre_eV": -4.6, "lower_mark_eV": -6.7, "upper_mark_eV": -2.2}}, "shares_within_0.3_eV_of_the_valence_band_top_percent": {"Fe 3d": 83, "O 2p": 9, "Cr 3d": 5, "Ti 3d": 2, "the rest": 1}, "shares_within_0.3_eV_of_the_conduction_band_bottom_percent": {"Ti 3d": 53, "Cr 3d": 30, "O 2p": 10, "Fe 3d": 1, "the rest": 5}, "shares_of_the_highest_filled_state_percent": {"Fe 3d": 84, "O 2p": 11, "Cr 3d": 2, "Ti 3d": 1, "the rest": 1}, "shares_of_the_lowest_empty_state_percent": {"Ti 3d": 46, "Cr 3d": 38, "O 2p": 8, "Fe 3d": 1, "the rest": 6}, "other_spins_edge_below_the_valence_band_top_eV": 1.22, "other_spins_edge_above_the_conduction_band_bottom_eV": 0.04, "top_and_bottom_have_opposite_spins": false}, "ground_state": {"method": "r²SCAN+U", "program": "our DFT code", "energy_above_hull_meV_per_atom": 48, "magnetic_order": "ferrimagnetic"}, "notes_on_the_results": {"notes": ["The remaining notes are on the crystal's structure and ground state.", "The crystal's structure is within 0.1 Å of space group R3.", "The crystal's relaxation began in space group R3 with 10 atoms in the primitive cell, and didn't keep that symmetry.", "The electrons with a U may settle in several states, and this is the lowest that a search found in this cell."]}, "run_times": {"this_property": ["Our DFT code, r²SCAN+U single point with density of states (10 atoms, 6×6×6 k-mesh, 2,028-point k-mesh for the density of states, spin-polarised): 2.4 min on 16 vCPUs (AMD EPYC)."]}}